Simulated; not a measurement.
{"film": "amorphous In–Ga–Zn oxide (In:Ga:Zn = 1:1:2)", "defect": "one H in an oxygen vacancy", "method": "Plane-wave PAW DFT in VASP 6.6.1, with the potentials In_d, Ga_d_GW, Zn, O and H, at 450 eV, in a periodic amorphous cell of about 72 metal atoms, made self-consistent at the one k-point (¼, ¼, ¼). Each run begins with a rough one in PBEsol, which in a charged cell gives a BRMIX warning, as it starts from neutral atoms. Every run is a single point at a structure that r²SCAN relaxed in our DFT code, in a cell that a learned potential had quenched. A defect's structure is a minimum from a search about one site. It needn't be the lowest there, nor its charge the stable one. The cell has one defect for about 100 O, and a uniform background cancels any charge. Its O are matched to the perfect film's by the least movement, which also names any vacant site, and a distance from the defect is from the nearest of that site and its H. r²SCAN and LAK are meta-GGAs, and HSE06 is a screened hybrid. A quadrupole coupling, as NMR sees it, is C_Q = eQV_zz/h, where V_zz is the largest principal value in size of the electric field gradient at the nucleus, with the atoms at rest and no spin. η is that tensor's asymmetry, from 0 to 1, and near 1 the sign of C_Q means little. Q is 2.85783 for ²H, −25.58 for ¹⁷O, 772 for ¹¹⁵In, 107 for ⁷¹Ga and 122 for ⁶⁷Zn, in mb (Pyykkö, Mol. Phys. 116, 1328, 2018), the last good to 8%. The cores are frozen, so their polarisation is left out. The atoms described are any H, any hydroxyl's O, the nearest metal to any H on metal and, where electrons are trapped, the nearby metal or pair of metals whose spheres gain most s electrons in r²SCAN. Beside an H, those must also match the metals that hold the electrons in our DFT code. If that leaves no O or no metal, the most changed one is added, which is that within 4 Å whose 1s level the defect moves most, up or down. In, Ga and Zn count as bonded to O within 2.65, 2.35 and 2.5 Å, and to H within 2.45, 2.2 and 2.25, and H to O within 1.3.", "film's_making": "The film is modelled by 8 cubic, periodic and stoichiometric cells of 162 atoms, with no surface and no hydrogen of their own. A learned potential cooled each from a melt, at 30 K/ps from 1,900 to 700 K, at no pressure. Most compositions were cooled more slowly, but those like this one then tend to crystallise. r²SCAN relaxed the cells to zero pressure, though a cube keeps a shear stress of about 1 GPa, and aged them: it put a vacancy (neutral, and +2) or a proton at each O, or a hydride beside each metal atom, relaxed, undid that and relaxed again, and kept any form that was over 0.04 eV lower with no O–O or metal–metal bond. A wider search can still find lower ones. A sputtered or ALD film isn't made so, and its structure may differ.", "known_errors": "Against PySCF's r²SCAN with all electrons in 11 small molecules, the gradients at In, Ga and Zn were on average 10 to 12% too small with the usual potentials, and 2 to 4% with semicore ones, which free the next s and p shells. With either they were about 4% too small at O, and 3% too large at H. In four cells of amorphous InGaZnO₄, semicore potentials raised In's by 10%, Ga's by 9% and Zn's by 4%. No value here is corrected for that. In five defects' cells with the usual potentials, a cutoff of 600 eV or four k-points moved an element's in r²SCAN by under 1% on average. No larger cell was tried, and no second code has repeated a film.", "lab_check": "Against seven measured couplings of Zn, Ga and O in crystalline oxides and hydroxides, r²SCAN's median miss was 20%, which misses our bar of 15%, LAK's 20% and HSE06's 18%. r²SCAN's were 20 to 26% too small at three Ga, 43% at the one Zn, and up to 17% too large at three O. With semicore potentials, which we tried afterwards, its median miss was 18%. We found none at In or H, or in a film.", "series": "Quadrupole couplings: single H atoms in oxygen vacancies in amorphous In–Ga–Zn oxide (In:Ga:Zn = 1:1:2)", "cell": {"name": "cell 2, site 153", "atoms_with_no_defect": "In18 Ga18 Zn36 O90", "side_Å": 12.79, "film's_density_g/cm³": 5.67}, "charge": "−1", "hydrogen_is": "H on metal", "metals_about_the_vacant_site_in_the_perfect_film": "InGaZn2", "atoms_within_4_Å_of_the_defect_or_described_below,_by_their_numbers_in_this_cell,_xyz_in_Å": "the vacant site: -0.15 -0.54 0.15; H 161: 0.00 0.00 0.00; Ga 27: 1.16 0.84 0.81; Zn 40: 0.46 -0.44 -1.70; In 8: -2.20 -0.34 -0.06; O 76: -1.28 -1.93 1.21; Zn 59: 0.18 -2.85 0.27; O 109: 0.98 -2.25 -1.49; O 74: -1.45 -0.67 -2.13; O 97: 2.68 0.08 0.11; O 134: -2.00 1.83 -0.08; O 84: 0.96 0.20 2.53; O 106: 1.00 2.59 0.40; O 158: 1.18 1.23 -2.44; Zn 36: 2.94 -1.57 1.07; In 14: -0.77 -1.69 3.37; O 149: 1.85 -3.19 1.25; O 123: -2.15 -0.02 3.02; Zn 48: -0.68 3.33 1.01; Zn 47: -1.88 -2.69 -2.07; O 95: -3.28 -2.06 -0.63; Zn 68: 1.38 3.14 -1.43; O 136: -1.21 -4.02 -0.62; Zn 63: -2.91 1.67 1.91; Zn 67: -2.06 2.72 -1.82", "about_this_form": ["In r²SCAN this form's highest filled level lies over the conduction edge or within 0.3 eV of it, so in a larger cell the band may take its electrons.", "Its H is bonded as at charge +1, and metals nearby trap the two further electrons. Except in Ga-rich films with no In, such forms nearly always lie over their site's form at +1 in HSE06, even with the Fermi level at the conduction edge."], "nuclei": [{"nucleus": "²H of atom 161", "is": "an H on metal", "neighbours_(and_how_many_O_each_metal_has)": "Ga at 1.65 Å (3 O), Zn at 1.82 Å (3 O), In at 2.22 Å (5 O); nearest O at 2.62 and 2.66 Å", "C_Q_MHz": {"r²SCAN": 0.061, "LAK": 0.063, "HSE06": 0.062}, "η": {"r²SCAN": 0.63, "LAK": 0.63, "HSE06": 0.66}}, {"nucleus": "¹⁷O of atom 158", "is": "the most changed O within 4 Å", "neighbours_(and_how_many_O_each_metal_has)": "Ga at 1.88 Å (4 O), Zn at 1.96 Å (3 O), Zn at 2.06 Å (4 O), Zn at 2.17 Å (4 O)", "from_the_defect_Å": 2.98, "in_the_perfect_film": "Ga at 1.93 Å (5 O), Zn at 1.97 Å (4 O), Zn at 1.99 Å (4 O), Zn at 2.04 Å (4 O)", "moved_from_there_Å": 0.23, "in_the_perfect_film_in_r²SCAN": {"C_Q_MHz": 2.54, "η": 0.73}, "C_Q_MHz": {"r²SCAN": 2.49, "LAK": 2.42, "HSE06": 2.55}, "η": {"r²SCAN": 0.46, "LAK": 0.46, "HSE06": 0.49}}, {"nucleus": "⁷¹Ga of atom 27", "is": "the nearest metal to an H on metal", "neighbours": "O at 1.81, 1.83 and 1.84 Å; H at 1.65 Å; nearest metal Zn at 2.91 Å", "from_the_defect_Å": 1.65, "in_the_perfect_film": "O at 1.81, 1.84, 1.87 and 1.89 Å; nearest metal Zn at 2.93 Å", "moved_from_there_Å": 0.23, "in_the_perfect_film_in_r²SCAN": {"C_Q_MHz": -12.6, "η": 0.84}, "C_Q_MHz": {"r²SCAN": -12.9, "LAK": -13.0, "HSE06": 13.9}, "η": {"r²SCAN": 0.97, "LAK": 0.98, "HSE06": 0.99}}, {"nucleus": "¹¹⁵In of atom 14", "is": "a metal with a share of the trapped electrons", "neighbours": "O at 2.19, 2.22, 2.23 and 2.42 Å; nearest metal Zn at 2.85 Å", "from_the_defect_Å": 3.47, "in_the_perfect_film": "O at 2.06, 2.10, 2.12, 2.28, 2.38 and 2.49 Å; nearest metal Zn at 2.93 Å", "moved_from_there_Å": 0.27, "s_electrons_gained_in_r²SCAN": 0.11, "in_the_perfect_film_in_r²SCAN": {"C_Q_MHz": 390, "η": 0.67}, "C_Q_MHz": {"r²SCAN": 382, "LAK": 384, "HSE06": 404}, "η": {"r²SCAN": 0.54, "LAK": 0.59, "HSE06": 0.58}}], "other_atoms_within_4_Å": {"columns": "the atom (and its neighbours), its distance from the defect in Å, C_Q in MHz in the perfect film in r²SCAN, the same here in r²SCAN, LAK and HSE06, and η here in r²SCAN", "rows": ["Zn 40 (3 O and 1 H, was 4 O) 1.82 -22.3 25.9 26.1 26.2 0.70", "In 8 (5 O and 1 H, was 5 O) 2.06 -311 -210 -207 -223 0.80", "O 76 (In3Zn, was In2Zn2) 2.08 -2.88 1.55 1.55 1.62 0.88", "Zn 59 (4 O, was 5 O) 2.33 6.7 23.2 23.7 23.7 0.52", "O 109 (Zn4) 2.63 1.06 3.61 3.43 3.72 0.31", "O 74 (InZn3, was InGaZn2) 2.63 1.69 -1.59 -1.50 -1.71 0.59", "O 97 (GaZn2) 2.68 3.65 3.83 3.59 4.00 0.15", "O 134 (InZn3) 2.71 4.45 5.30 4.98 5.48 0.41", "O 84 (Ga2, was InGa2) 2.71 4.55 -4.65 -4.41 -4.88 0.77", "O 106 (GaZn2) 2.81 4.85 4.78 4.49 4.91 0.53", "Zn 36 (4 O) 3.38 29.6 25.0 25.6 25.5 0.40", "O 149 (InZn3) 3.50 2.16 1.45 1.40 1.55 0.87", "O 123 (In2Zn2) 3.53 3.80 3.75 3.54 3.95 0.08", "Zn 48 (4 O) 3.54 -15.6 25.6 26.2 26.2 0.87", "Zn 47 (5 O, was 4 O) 3.55 37.1 15.1 15.3 15.3 0.96", "O 95 (In2Zn2, was InZn2) 3.56 -2.50 2.24 2.02 2.41 0.86", "Zn 68 (4 O) 3.71 18.8 18.0 18.4 18.5 0.67", "O 136 (InZn3) 3.71 -2.63 -2.18 -2.03 -2.34 0.91", "Zn 63 (5 O) 3.86 21.6 22.3 22.7 22.6 0.95", "Zn 67 (4 O) 3.87 19.6 17.6 18.0 18.0 0.58"]}, "run_times": ["r²SCAN ground state, with core levels and field gradients, in VASP, 2 runs (162 atoms): 608 to 687 s each on 16 vCPUs (AMD EPYC, Intel Xeon).", "LAK ground state, with core levels and field gradients, in VASP (162 atoms): 428 s on 16 vCPUs (AMD EPYC).", "HSE06 ground state, with core levels and field gradients, in VASP (162 atoms): 3,565 s on 16 vCPUs (AMD EPYC)."]}